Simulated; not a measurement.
{"material": "amorphous SiO₂/largely crystalline HfO₂ with an oxide layer of 75% B and 25% In", "family": "dipole layers between amorphous silica and largely crystalline hafnia", "design": {"dopant": "B", "codopant": "In", "share": 25}, "added_cations_1e14_per_cm2": {"B": 5.44, "In": 1.81}, "method": "Learned potentials made this structure. NEP89 quenched the two films, and PET-MAD relaxed them, and then, with every mass set to 25 u, melted the middle of the stack at 5000 K, held it at 3200 K for 4.5 ps, cooled it to 1400 K in 9 ps and then to 100 K, and relaxed it. r²SCAN at 500 eV (PAW, Γ point, dipole correction) then relaxed it for up to 12 steps, towards 0.12 eV/Å. Atoms tagged 0 stayed where the potentials put them, and those tagged 2 moved as one body. The undoped stacks' and crystalline oxides' values were calculated beforehand in the DFT code, with the same PAW files. A threshold shift is the vacuum step of a blank, which is the same stack with a layer of HfO₂, less this stack's.", "check_against_measurements": "This method missed its check: for six elements, differences between mean shifts were 0.32 V off, where 0.25 was allowed and predicting no change gives 0.44. That supports a large change's direction, and not its size. The other quantities are unchecked. No measured shift was compared for B. No measured shift was compared for In.", "limits": "There is no silicon channel, gate metal or fixed charge, and the layer was put at the interface by hand. The potentials have no explicit long-range electrostatics. PET-MAD's energies favour large dipoles more than r²SCAN's do, so it probably exaggerates differences between layers. The slab's free faces can set its gap. The melt's height is fixed by an assumed volume for each oxide, which the added thickness mostly repeats.", "note": "This is one small glass. Its step scatters from glass to glass by 0.6 to 1.2 V, depending on the layer, so only the mean of many is a prediction. A state's shares are as the DFT code divides it among the atoms, and another division would give other shares.", "zero_of_the_shifts": "The blank only adds HfO₂ to HfO₂, which should shift nothing, yet its vacuum step lies 0.26 ± 0.05 V from that of the stack with no layer, for an unknown cause. So the zero of these shifts is unsure by about that much, and those from the blank were mostly more negative than the measured ones. This layer's mean shift is negative from the blank and positive from the stack with no layer, so the calculation doesn't show which way it moves a threshold.", "threshold_shift_of_all_cells_V": {"mean": -0.153, "standard_error": 0.076, "cells": 126, "mean_from_the_stack_with_no_layer": 0.111}, "r2SCAN": {"vacuum_step_hafnia_less_silica_eV": -0.11, "slab_gap_eV": 3.76, "highest_filled_state_shares": {"O": 0.95, "Si": 0.0, "Hf": 0.04, "B": 0.0, "In": 0.0}, "lowest_empty_state_shares": {"O": 0.58, "Si": 0.17, "Hf": 0.05, "B": 0.02, "In": 0.18}, "threshold_shift_V": -1.482, "largest_force_left_eV_per_angstrom": 0.109, "dopants": {"B": {"effective_coordination_number": 2.97, "oxygen_bond_angstrom": 1.369, "share_of_its_oxygens_on_Si": 0.39, "share_of_its_oxygens_on_Hf": 0.61}, "In": {"effective_coordination_number": 4.78, "oxygen_bond_angstrom": 2.103, "share_of_its_oxygens_on_Si": 0.4, "share_of_its_oxygens_on_Hf": 0.8}}, "Si_O_Si_bridges": 39, "oxygens_on_one_Si": 17, "O_O_bonds": 0}, "structure_from_the_learned_potentials": {"cell_angstrom": [10.5, 10.5, 29.0], "elements": "O O O Si O Si O Si O O O Si Si O Si O Si O O Si O O O Si Si O O O Si Si O Si O Si O Si O Si O Si O O Si O Si O O O O Si O O O O O O O O O O Si O Si O Si O O O O O Si O O O O O Hf O Hf Hf Hf Hf O O O O Hf O O Hf O O Hf O O Hf O O Hf O O O Hf O O O O Hf O Hf Hf O O O Hf O Hf O Hf O Hf O O Hf O O O O O O O O O O Hf Hf O Hf O Hf O O Hf O O O O B O O O O B O B B O O In B B O O In", "tags": "00010110010111000001011011011100011010101001101101001010110000110101000111112111221121212222221222112111212122122211121211122221211211212212211211111111111111111111", "positions_angstrom": [[5.747, 2.725, 7.779], [1.735, 3.892, 5.81], [0.318, 4.396, 7.956], [6.429, 2.879, 9.322], [6.294, 5.914, 7.639], [6.423, 5.04, 14.618], [1.483, 4.059, 10.28], [0.259, 4.372, 6.329], [9.318, 0.576, 5.548], [10.007, 6.716, 12.879], [5.131, 6.697, 5.543], [0.018, 9.794, 11.153], [0.675, 5.08, 9.328], [3.81, 4.661, 11.271], [8.843, 1.992, 6.209], [10.344, 5.91, 5.926], [7.461, 5.685, 8.741], [9.013, 8.357, 6.188], [1.593, 8.544, 7.912], [7.844, 9.44, 12.706], [6.5, 4.325, 5.588], [5.637, 8.801, 9.945], [1.01, 1.732, 13.249], [5.953, 2.95, 6.19], [1.71, 7.873, 9.344], [7.135, 8.169, 12.054], [3.918, 0.04, 8.775], [10.005, 5.74, 10.292], [0.126, 6.716, 11.447], [4.266, 8.967, 9.122], [9.634, 3.344, 5.719], [9.035, 6.769, 6.39], [1.346, 0.962, 8.581], [2.243, 4.816, 11.523], [6.942, 3.523, 14.507], [6.416, 5.857, 6.009], [0.371, 8.239, 10.419], [2.049, 9.017, 6.43], [7.252, 1.699, 10.138], [10.226, 0.905, 8.612], [7.027, 6.512, 10.06], [4.352, 7.884, 7.882], [3.193, 3.701, 6.538], [1.64, 6.33, 8.957], [6.161, 7.588, 10.917], [0.735, 9.336, 5.572], [3.007, 8.469, 10.049], [5.882, 5.51, 13.156], [9.304, 1.963, 7.778], [8.308, 2.864, 13.897], [8.743, 6.346, 7.963], [9.842, 10.011, 7.885], [1.769, 4.217, 12.924], [4.4, 3.028, 5.625], [9.374, 9.433, 12.174], [3.531, 5.275, 7.019], [5.232, 3.095, 10.388], [5.184, 5.134, 15.692], [7.236, 1.981, 5.873], [2.794, 10.474, 6.537], [9.833, 9.723, 6.285], [7.792, 6.409, 5.435], [1.346, 0.165, 13.501], [7.228, 7.248, 17.841], [3.943, 6.858, 6.645], [10.008, 0.489, 10.193], [7.516, 4.09, 9.058], [1.721, 6.368, 11.532], [2.828, 7.73, 5.832], [3.059, 2.506, 7.66], [2.815, 0.906, 7.89], [7.925, 9.203, 14.327], [8.964, 8.263, 19.786], [1.381, 6.602, 15.445], [4.863, 7.041, 11.696], [7.573, 6.086, 15.111], [0.452, 5.654, 23.135], [0.29, 7.643, 17.368], [2.603, 2.601, 13.966], [0.553, 3.998, 19.284], [2.203, 8.318, 22.03], [7.451, 5.654, 23.135], [3.039, 0.221, 18.105], [7.872, 9.45, 16.882], [7.452, 6.907, 21.551], [5.166, 0.164, 19.027], [9.201, 8.318, 22.033], [5.622, 2.766, 19.975], [7.449, 4.183, 21.747], [5.698, 3.067, 22.037], [0.45, 9.433, 21.747], [9.2, 4.506, 23.562], [7.452, 0.402, 23.141], [7.449, 1.656, 21.559], [5.477, 5.663, 19.54], [0.451, 0.401, 23.141], [5.706, 9.755, 23.562], [2.201, 4.504, 23.564], [3.888, 1.87, 19.324], [2.173, 2.89, 19.902], [7.454, 9.435, 21.744], [5.897, 8.179, 19.952], [7.525, 2.409, 19.434], [8.558, 1.521, 14.79], [5.696, 1.699, 23.513], [1.932, 4.083, 15.34], [2.199, 6.947, 23.502], [0.416, 7.187, 19.356], [5.701, 6.95, 23.505], [3.95, 5.654, 23.133], [7.495, 6.072, 19.439], [3.948, 4.181, 21.745], [9.199, 9.753, 23.565], [9.203, 1.697, 23.513], [7.371, 9.238, 18.934], [7.305, 4.204, 18.394], [7.076, 7.841, 15.853], [2.198, 1.694, 23.516], [3.67, 6.787, 15.656], [5.698, 4.509, 23.559], [9.178, 10.45, 15.689], [2.169, 1.996, 16.047], [2.299, 8.456, 16.298], [2.199, 3.064, 22.04], [0.451, 6.906, 21.55], [3.951, 6.907, 21.549], [2.204, 9.752, 23.56], [7.872, 0.637, 18.807], [9.203, 6.948, 23.507], [4.312, 8.674, 18.027], [2.212, 8.102, 19.894], [0.451, 1.654, 21.558], [1.633, 5.631, 19.283], [5.212, 7.996, 15.484], [9.199, 3.066, 22.038], [4.034, 7.165, 19.334], [3.948, 1.655, 21.558], [5.704, 8.318, 22.03], [9.527, 5.612, 19.392], [3.953, 0.402, 23.14], [3.956, 9.434, 21.746], [9.326, 3.014, 19.95], [1.9, 10.486, 16.393], [0.451, 4.181, 21.748], [0.365, 9.952, 14.59], [1.361, 9.996, 12.013], [4.159, 2.877, 17.72], [1.612, 3.226, 16.373], [2.744, 0.291, 14.334], [3.744, 6.147, 17.575], [0.105, 0.24, 17.031], [0.788, 3.482, 17.394], [4.787, 6.296, 12.851], [3.723, 6.375, 13.689], [7.479, 1.514, 11.514], [4.206, 9.949, 18.385], [8.001, 2.504, 12.302], [7.189, 0.293, 12.103], [0.382, 5.283, 14.224], [4.408, 3.417, 11.434], [1.208, 7.569, 16.397], [4.059, 2.668, 12.522], [9.517, 3.862, 14.067], [5.241, 4.542, 17.76]]}, "structure_after_r2SCAN": {"cell_angstrom": [10.5, 10.5, 29.0], "elements": "O O O Si O Si O Si O O O Si Si O Si O Si O O Si O O O Si Si O O O Si Si O Si O Si O Si O Si O Si O O Si O Si O O O O Si O O O O O O O O O O Si O Si O Si O O O O O Si O O O O O Hf O Hf Hf Hf Hf O O O O Hf O O Hf O O Hf O O Hf O O Hf O O O Hf O O O O Hf O Hf Hf O O O Hf O Hf O Hf O Hf O O Hf O O O O O O O O O O Hf Hf O Hf O Hf O O Hf O O O O B O O O O B O B B O O In B B O O In", "tags": "00010110010111000001011011011100011010101001101101001010110000110101000111112111221121212222221222112111212122122211121211122221211211212212211211111111111111111111", "positions_angstrom": [[5.747, 2.725, 7.779], [1.735, 3.892, 5.81], [0.318, 4.396, 7.956], [6.419, 2.898, 9.308], [6.294, 5.914, 7.639], [6.479, 5.265, 14.497], [1.516, 4.122, 10.259], [0.259, 4.372, 6.329], [9.318, 0.576, 5.548], [10.022, 6.857, 12.812], [5.131, 6.697, 5.543], [0.06, 9.851, 11.12], [0.684, 5.113, 9.308], [3.838, 4.782, 11.189], [8.843, 1.992, 6.209], [10.344, 5.91, 5.926], [7.461, 5.685, 8.741], [9.013, 8.357, 6.188], [1.593, 8.544, 7.912], [7.888, 9.517, 12.634], [6.5, 4.325, 5.588], [5.706, 8.86, 9.855], [1.044, 1.877, 13.108], [5.953, 2.95, 6.19], [1.744, 7.875, 9.341], [7.158, 8.25, 12.0], [3.918, 0.04, 8.775], [10.017, 5.794, 10.256], [0.132, 6.798, 11.39], [4.291, 8.979, 9.106], [9.634, 3.344, 5.719], [9.035, 6.769, 6.39], [1.346, 0.962, 8.581], [2.275, 4.929, 11.47], [6.978, 3.735, 14.428], [6.416, 5.857, 6.009], [0.392, 8.3, 10.37], [2.049, 9.017, 6.43], [7.233, 1.703, 10.079], [10.226, 0.905, 8.612], [7.06, 6.546, 10.041], [4.352, 7.884, 7.882], [3.193, 3.701, 6.538], [1.647, 6.349, 8.89], [6.206, 7.66, 10.855], [0.735, 9.336, 5.572], [3.042, 8.475, 10.034], [5.906, 5.656, 13.024], [9.304, 1.963, 7.778], [8.299, 3.042, 13.77], [8.743, 6.346, 7.963], [9.842, 10.011, 7.885], [1.777, 4.371, 12.867], [4.4, 3.028, 5.625], [9.41, 9.468, 12.109], [3.531, 5.275, 7.019], [5.238, 3.164, 10.362], [5.244, 5.418, 15.558], [7.236, 1.981, 5.873], [2.794, 10.474, 6.537], [9.833, 9.723, 6.285], [7.792, 6.409, 5.435], [1.389, 0.325, 13.415], [7.196, 7.529, 17.672], [3.943, 6.858, 6.645], [10.008, 0.548, 10.187], [7.516, 4.09, 9.058], [1.737, 6.478, 11.432], [2.828, 7.73, 5.832], [3.059, 2.506, 7.66], [2.815, 0.906, 7.89], [7.995, 9.349, 14.244], [8.963, 8.632, 19.559], [1.393, 6.839, 15.27], [4.865, 7.154, 11.57], [7.637, 6.322, 14.934], [0.442, 6.032, 22.891], [0.239, 7.982, 17.102], [2.599, 2.777, 13.905], [0.525, 4.341, 19.09], [2.193, 8.696, 21.786], [7.441, 6.033, 22.891], [3.09, 0.522, 17.952], [7.811, 9.722, 16.717], [7.442, 7.285, 21.308], [5.273, 0.511, 18.757], [9.191, 8.696, 21.789], [5.605, 3.119, 19.72], [7.439, 4.561, 21.503], [5.688, 3.445, 21.793], [0.44, 9.811, 21.504], [9.19, 4.885, 23.318], [7.442, 0.78, 22.897], [7.439, 2.034, 21.316], [5.469, 6.001, 19.374], [0.441, 0.779, 22.898], [5.696, 10.133, 23.319], [2.191, 4.883, 23.321], [3.871, 2.206, 19.105], [2.186, 3.27, 19.663], [7.444, 9.814, 21.5], [5.863, 8.542, 19.735], [7.52, 2.722, 19.201], [8.586, 1.719, 14.674], [5.686, 2.077, 23.27], [1.907, 4.289, 15.25], [2.189, 7.325, 23.259], [0.395, 7.543, 19.12], [5.691, 7.328, 23.261], [3.94, 6.032, 22.889], [7.49, 6.382, 19.268], [3.938, 4.559, 21.501], [9.189, 10.131, 23.322], [9.192, 2.075, 23.27], [7.343, 9.602, 18.737], [7.305, 4.535, 18.186], [7.073, 8.058, 15.711], [2.188, 2.073, 23.272], [3.698, 7.056, 15.481], [5.688, 4.887, 23.315], [9.197, 10.665, 15.605], [2.097, 2.199, 15.948], [2.324, 8.693, 16.112], [2.189, 3.442, 21.796], [0.441, 7.284, 21.306], [3.941, 7.285, 21.306], [2.193, 10.13, 23.316], [7.954, 0.975, 18.559], [9.193, 7.326, 23.263], [4.386, 9.015, 17.767], [2.21, 8.45, 19.628], [0.441, 2.032, 21.314], [1.583, 5.984, 18.965], [5.238, 8.246, 15.223], [9.189, 3.444, 21.795], [4.051, 7.526, 19.118], [3.938, 2.034, 21.314], [5.694, 8.696, 21.787], [9.513, 5.967, 19.199], [3.943, 0.78, 22.897], [3.946, 9.812, 21.503], [9.291, 3.377, 19.719], [1.892, 10.704, 16.308], [0.441, 4.559, 21.504], [0.386, 10.15, 14.502], [1.407, 10.083, 11.957], [4.12, 3.187, 17.484], [1.544, 3.434, 16.266], [2.775, 0.49, 14.255], [3.772, 6.46, 17.39], [0.106, 0.479, 16.944], [0.66, 3.702, 17.226], [4.792, 6.415, 12.73], [3.72, 6.501, 13.547], [7.47, 1.583, 11.457], [4.295, 10.286, 18.154], [7.926, 2.626, 12.204], [7.234, 0.37, 12.062], [0.353, 5.446, 14.19], [4.427, 3.539, 11.398], [1.211, 7.833, 16.185], [4.087, 2.822, 12.501], [9.521, 4.036, 13.809], [5.237, 4.839, 17.627]]}, "run_times": ["melt and quench of 2 cells with the learned potential PET-MAD, 64 runs (164 atoms): 2,029 to 5,369 s each on 4 vCPUs (AMD EPYC, Intel Xeon).", "r²SCAN relaxation, 127 runs (164 atoms): 110 to 740 s each on 16 vCPUs (AMD EPYC, Intel Xeon).", "HSE06 single point, 4 runs (164 atoms): 589 to 679 s each on 16 vCPUs (AMD EPYC)."]}